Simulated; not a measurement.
{"film": "amorphous Ga–Zn oxide (Ga:Zn = 5:1)", "atoms_in_a_cell": {"Ga": 60, "Zn": 12, "O": 102}, "method": "Plane-wave PAW calculations in our DFT code, on periodic amorphous cells of about 72 metal atoms, which a learned potential quenched and r²SCAN relaxed. The other methods are single points there, and the nuclei are at rest. DD-PBE0 has 1/ε∞ of exact exchange, and HISS is a double range-separated hybrid. DD-RSH-CAM has Thomas and Fermi's range here, counting the d shells, which isn't fitted to ε(q) as the published method's is. In the gaps that share is 0.309 and that range 1.29 Å⁻¹, while for ε∞ DD-PBE0's share is 1.11 over r²SCAN's ε∞ of the cell. The structures are from the one k-point (¼, ¼, ¼), and the levels and masses from a 2×2×2 mesh that includes Γ. Permittivities are by perturbation theory, with the field on a shifted 2×2×2 mesh. The middle of the smooth cutoff is at 540 eV, or 510 in the hybrids and 570 in TASK, and the ageing's trials were at 330.", "film's_making": "The film is modelled by 8 cubic, periodic and stoichiometric cells of 174 atoms, with no surface and no hydrogen of their own. A learned potential cooled each from a melt, at 10 K/ps from 1,900 to 700 K, at no pressure. r²SCAN relaxed the cells to zero pressure, though a cube keeps a shear stress of about 1 GPa, and aged them: it put a vacancy (neutral, and +2) or a proton at each O, or a hydride beside each metal atom, relaxed, undid that and relaxed again, and kept any form that was over 0.04 eV lower with no O–O or metal–metal bond. A wider search can still find lower ones. A sputtered or ALD film isn't made so, and its structure may differ.", "definitions": "The gap is from the highest filled level to the lowest empty one. The former is a localised tail state, so it isn't a Tauc gap. An edge's zero is the electrostatic potential within 0.5 Å of the O nuclei, less the free atom's, as a mean. It depends on the PAW datasets, so only changes between films in one method mean anything. Those aren't band offsets, since the zero moves with O's neighbours, as a core level does. The mass is the mean of three at the conduction band's minimum, with no carriers. The ions' part is harmonic and at fixed strain, and one soft mode can raise it greatly, so a film's is its cells' median. A metal atom is bonded to each O within 2.65 Å for In, 2.4 for Ga and 2.5 for Zn. The number of atoms that a state is spread over is the inverse of the sum of their shares' squares. Bragg strength is the mean of the three largest |⟨exp(ik·r)⟩|², and crystal-like atoms are counted by Steinhardt's q₆, each for the more ordered of the cations and the anions. A cell that passed 0.35 or 25% was dropped.", "known_errors": "In one cell of InGaZnO₄, Γ alone gave gaps within 0.05 eV (1.1%) of this mesh's in r²SCAN, TASK, HSE06, PBE0, DD-RSH-CAM and G₀W₀, and finer meshes raised r²SCAN's ε∞ by 0.4%. G₀W₀'s gap there, at Γ, was 21% wider from HSE06 than from r²SCAN. Before any ageing, eight cells of InGaZnO₄ that were three times as large had mean gaps at Γ 11 ± 4% narrower in r²SCAN and 7 ± 2% in HSE06 than eight of this size (with standard errors). So the gap isn't converged in size, probably since a larger cell holds a deeper tail state. In r²SCAN those cells were 1.3 ± 0.8% denser, and their mean bonds 0.1 to 0.2% longer. For ten cells drawn at random across the films, r²SCAN in VASP (at 600 eV, with its own PAW datasets) gave gaps at Γ 1.2 to 2.7% narrower than our DFT code's, and pressures of 0.8 to 1.1 GPa, which our DFT code's stiffnesses turn into 0.8 to 1.2% more volume. With harder datasets, at 750 eV and Γ alone, one of them had −0.6 GPa.", "lab_check": "Against measured films, r²SCAN's densities of InGaZnO₄, In₂O₃ and Ga₂O₃ were 2.3% off and the peaks of six bond lengths 0.9% (root mean squares), within our bars of 5 and 2%. Ten measured gaps, of eight compositions from In:Ga:Zn 1:0:1 to Ga₂O₃, were compared with the nearest of ours. On average HSE06's were 21% too narrow, which misses our bar of 15%, r²SCAN's 56%, TASK's 25% and those of G₀W₀ on r²SCAN 6%, while HISS's were 8% too wide, DD-PBE0's 9% and DD-RSH-CAM's 34%. A measured gap is an extrapolated onset, which leaves out the tail states that set these. HSE06's changes with composition were off by 18% of the measured changes (0.14 eV), within our bar of 50%. With no bar set, for InGaZnO₄ and Ga₂O₃ the root of DD-PBE0's ε∞ was 3 to 5% under the refractive index at 620 to 980 nm, and that ε∞ with the ions' part was 1 and 10% over the static permittivity. The masses and edges weren't checked.", "cell": 5, "structure_in_r²SCAN": {"cube's_side_Å": 12.8269, "positions_Å": ["Ga 0.808 7.715 4.731", "Ga 0.166 1.776 1.397", "Ga 12.378 4.974 5.600", "Ga 1.190 11.485 9.467", "Ga 8.312 1.905 4.778", "Ga 3.561 2.515 1.482", "Ga 7.221 2.113 11.919", "Ga 8.431 9.036 0.425", "Ga 1.109 8.924 1.614", "Ga 3.845 9.895 0.814", "Ga 8.832 11.934 12.553", "Ga 5.958 3.942 3.647", "Ga 11.343 4.346 2.378", "Ga 8.690 4.810 1.932", "Ga 3.115 9.011 6.526", "Ga 8.764 6.264 11.772", "Ga 8.826 11.798 3.318", "Ga 9.549 5.949 6.948", "Ga 1.533 4.067 0.311", "Ga 6.493 4.982 9.951", "Ga 4.147 4.311 8.218", "Ga 11.019 10.497 1.304", "Ga 3.560 5.496 2.554", "Ga 5.057 12.782 0.225", "Ga 12.612 12.153 3.513", "Ga 9.977 8.910 7.528", "Ga 12.656 4.142 8.879", "Ga 0.612 6.196 2.098", "Ga 4.229 3.065 11.040", "Ga 1.285 11.764 0.790", "Ga 0.117 9.743 7.029", "Ga 4.882 11.811 5.846", "Ga 11.816 12.144 11.441", "Ga 4.005 10.534 10.572", "Ga 0.854 12.697 6.400", "Ga 10.620 6.826 3.896", "Ga 8.730 1.054 9.474", "Ga 5.713 7.631 1.336", "Ga 2.042 5.513 10.392", "Ga 11.816 9.294 9.857", "Ga 4.493 7.515 8.664", "Ga 3.933 5.880 5.548", "Ga 11.875 1.974 4.894", "Ga 10.133 3.073 7.112", "Ga 4.596 7.229 11.528", "Ga 8.253 11.197 6.159", "Ga 3.501 1.717 6.018", "Ga 10.772 9.655 4.546", "Ga 11.459 7.774 12.677", "Ga 7.025 7.988 6.384", "Ga 10.277 1.858 12.240", "Ga 7.730 8.875 3.550", "Ga 11.732 4.712 11.961", "Ga 8.854 10.921 9.343", "Ga 6.299 4.592 0.625", "Ga 2.358 1.784 8.684", "Ga 6.880 4.547 6.655", "Ga 5.753 10.319 8.157", "Ga 0.511 1.537 10.928", "Ga 10.371 1.586 2.460", "Zn 2.875 12.702 3.298", "Zn 9.491 4.076 9.800", "Zn 5.706 11.252 2.824", "Zn 5.397 0.484 9.710", "Zn 6.753 9.235 10.984", "Zn 4.629 8.435 3.854", "Zn 1.643 8.609 11.357", "Zn 1.857 3.318 3.971", "Zn 10.295 0.159 6.862", "Zn 6.819 1.212 6.978", "Zn 1.124 7.119 7.841", "Zn 7.061 1.367 2.053", "O 10.064 9.480 9.335", "O 10.489 3.580 12.685", "O 7.363 10.705 3.714", "O 2.203 5.559 1.358", "O 10.616 11.273 12.417", "O 10.389 7.205 7.840", "O 5.401 6.475 9.981", "O 11.777 4.055 7.258", "O 4.010 10.531 6.862", "O 9.296 11.217 1.661", "O 12.073 0.764 6.371", "O 11.643 10.625 3.151", "O 10.253 8.840 0.759", "O 0.807 0.170 2.145", "O 6.952 4.999 2.496", "O 1.362 9.136 5.819", "O 0.954 2.788 9.500", "O 1.793 2.926 1.976", "O 10.539 5.644 5.371", "O 7.699 6.242 6.557", "O 5.710 8.449 7.593", "O 12.711 7.580 1.137", "O 12.058 2.663 2.802", "O 11.471 1.084 10.947", "O 10.114 2.541 5.334", "O 6.772 2.330 3.737", "O 2.199 10.278 10.400", "O 2.826 8.143 8.123", "O 4.833 8.911 10.169", "O 2.412 8.815 0.326", "O 4.076 5.937 7.393", "O 3.230 3.065 7.304", "O 11.892 8.122 4.282", "O 4.946 9.488 2.276", "O 11.212 1.042 0.914", "O 5.770 0.935 11.643", "O 3.499 4.438 9.955", "O 0.840 4.990 11.646", "O 11.242 9.759 6.397", "O 5.519 4.785 5.268", "O 8.086 5.136 0.220", "O 2.826 7.073 10.950", "O 6.469 11.191 6.641", "O 0.636 2.451 12.541", "O 8.246 0.354 5.835", "O 9.052 12.333 10.482", "O 4.392 11.784 4.118", "O 9.447 8.373 3.980", "O 11.358 4.251 10.152", "O 5.006 0.752 6.408", "O 1.564 7.754 3.045", "O 9.935 1.605 8.193", "O 3.643 7.715 5.295", "O 5.132 8.600 12.684", "O 0.849 11.305 7.627", "O 10.621 6.313 11.981", "O 3.783 0.749 1.346", "O 7.444 8.238 1.808", "O 2.243 0.808 7.076", "O 9.315 11.548 7.673", "O 8.748 0.824 3.105", "O 7.558 2.928 6.214", "O 6.007 3.689 11.212", "O 2.618 11.034 1.795", "O 12.493 8.459 11.312", "O 8.214 5.469 10.220", "O 6.359 12.485 1.481", "O 11.281 0.539 3.821", "O 12.520 4.822 1.005", "O 1.025 5.546 8.877", "O 0.675 12.563 12.120", "O 7.992 7.904 11.843", "O 7.734 10.475 12.334", "O 5.356 6.085 0.124", "O 2.874 5.085 4.251", "O 0.310 3.311 5.137", "O 12.421 5.522 3.557", "O 4.560 3.878 2.327", "O 0.037 8.661 8.488", "O 10.105 5.905 2.374", "O 6.456 8.198 4.662", "O 12.274 11.100 9.995", "O 4.806 11.534 9.282", "O 3.344 3.345 12.621", "O 7.035 0.929 8.833", "O 0.707 6.383 6.023", "O 1.516 0.414 9.755", "O 7.234 10.113 9.324", "O 9.107 4.392 7.841", "O 6.677 2.779 0.738", "O 4.299 11.216 12.316", "O 6.031 4.225 8.303", "O 0.069 10.331 0.950", "O 3.005 1.759 4.280", "O 8.405 9.206 6.604", "O 3.930 1.804 9.737", "O 4.746 6.838 2.694", "O 1.166 12.110 4.692", "O 8.686 2.456 10.725", "O 8.639 0.946 12.797", "O 9.636 11.151 4.851", "O 9.640 3.354 2.543"], "greatest_shear_stress_from_being_held_cubic_GPa": 1.0}, "network_in_r²SCAN": {"percent_of_atoms_by_their_number_of_bonds": {"Ga": {"4": 62, "5": 37, "6": 2}, "Zn": {"4": 83, "5": 8, "6": 8}, "O": {"2": 2, "3": 87, "4": 11}}, "bonds'_quartiles_Å": {"Ga–O": [1.843, 1.874, 1.914], "Zn–O": [1.938, 1.983, 2.026]}, "percent_of_linked_polyhedra_that_share": {"a corner": 90, "an edge": 10, "a face": 0}, "radius_of_a_cell's_widest_void_to_the_nuclei_Å": 2.6, "Bragg_strength": 0.19, "percent_of_crystal-like_atoms": 2, "mean_Bader_charges_e": {"Ga": 1.97, "Zn": 1.35, "O": -1.32}}, "edge_states_in_HSE06": {"highest_filled": {"atoms_that_it_is_spread_over": 3, "percent_on": {"Ga": 4, "Zn": 1, "O": 95}}, "lowest_empty": {"atoms_that_it_is_spread_over": 163, "percent_on": {"Ga": 39, "Zn": 8, "O": 53}}}, "warnings_on_these_values": ["permittivities: soft_polar_mode"], "values": {"gap, in eV": {"r²SCAN": 2.24, "TASK": 3.44, "HSE06": 3.39, "HISS": 4.43, "DD-PBE0": 4.71, "DD-RSH-CAM": 5.47, "G₀W₀ on r²SCAN": 4.04}, "valence edge against a reference at the O atoms, in eV": {"r²SCAN": -10.17, "TASK": -10.71, "HSE06": -10.96, "HISS": -12.03, "DD-PBE0": -11.81, "DD-RSH-CAM": -12.56}, "conduction edge against a reference at the O atoms, in eV": {"r²SCAN": -7.93, "TASK": -7.26, "HSE06": -7.57, "HISS": -7.6, "DD-PBE0": -7.1, "DD-RSH-CAM": -7.08}, "electron's effective mass, in m₀": {"r²SCAN": 0.28, "TASK": 0.331, "HSE06": 0.297}, "optical permittivity ε∞": {"r²SCAN": 3.56, "DD-PBE0": 3.23}, "ions' part of the static permittivity": {"r²SCAN": 8.2}, "density, in g/cm³": {"r²SCAN": 5.19}, "mean Ga–O bond, in Å": {"r²SCAN": 1.895}, "mean Zn–O bond, in Å": {"r²SCAN": 2.02}, "mean number of bonds of Ga": {"r²SCAN": 4.4}, "mean number of bonds of Zn": {"r²SCAN": 4.25}, "mean number of bonds of O": {"r²SCAN": 3.09}}, "ageing_in_r²SCAN": {"trials": 388, "of_which_lowered_the_cell": 1, "lower_forms_taken": 1, "each_cell's_fall_in_energy_eV": [0.17], "like_trials_afterwards_at_random_sites": 24, "falls_of_over_0.04_eV_in_those": []}, "note_on_the_runs": "A run of the ageing, or of its test, holds dozens to hundreds of relaxations, of which only the longest gives the steps and atoms below. A figure in a warning there is one run's.", "run_times": ["anneals by molecular dynamics, and relaxations with a learned potential, and not DFT, 7 runs (174 atoms): 143 to 1,041 s each on one shared H100.", "r²SCAN relaxation of the atoms and the volume, in our DFT code (174 atoms): 43 s on 16 vCPUs (AMD EPYC).", "r²SCAN relaxations that age the cell, in our DFT code (173 atoms): 1,179 s on one H200.", "r²SCAN relaxation of the atoms and the volume, in our DFT code (174 atoms): 14 s on one H200.", "permittivities by perturbation theory, in r²SCAN and then DD-PBE0, in our DFT code (174 atoms): 166 s on one H200.", "single points in r²SCAN, TASK, HSE06, HISS, DD-PBE0, DD-RSH-CAM, with the search for lower states, in our DFT code (174 atoms): 184 s on one H200.", "G₀W₀ on r²SCAN, in our DFT code (174 atoms): 48 s on one H200.", "effective masses by perturbation theory, in r²SCAN, TASK and HSE06, in our DFT code (174 atoms): 20 s on one H200.", "r²SCAN relaxations that test the cell's ageing, in our DFT code (173 atoms): 93 s on one H200."]}